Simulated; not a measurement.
{"formula": "Ba3(PO4)2", "space_group": "R-3m", "property": "orbital make-up of the electronic states", "method": {"name": "r²SCAN, with Löwdin's projections of the states", "program": "our DFT code", "known_error": "In our tests on 61 crystals, our DFT code and VASP agreed within 0.05 eV on a centre and 1 point on a share nine times in ten, but another choice of orbitals often changes a share by 10 to 60% of itself, and typically moves a centre by 0.1 eV, or by 0.3 for an early metal's d and 0.7 for a metal's p."}, "notes": ["Our DFT code projects the states on free atoms' orbitals, made orthogonal by Löwdin's method, and our own script averages over energy, so counts and shares are approximate.", "A shell's centre is the mean energy of the middle 80% of its filled states, over all its element's atoms, and its marks are the means around their 10% and 90% points. Its count includes its share of the bonds, so a formally empty shell has one too.", "What a shell has below the lowest energy that is counted, as in the 2s bands of N, O and F, is left out, so its count can be short.", "Energies are from the valence-band top, and states are counted down to −12 eV, or −17 for Ba 5p. A shell may have gaps between its marks, so its centre is a mean and needn't be a level. Weight in a distant band can pull a mark far out, and the centre too.", "The shares of the highest filled and the lowest empty state are means over any states that are degenerate with them. Those within 0.3 eV can differ, since a flatter band nearby can outweigh that state.", "The rest of the states lies in shells that aren't named, such as most elements' outer s, or in no orbital, as between the atoms. Most metals' empty p shells aren't projected on, so their neighbours' counts and shares take in part of that weight.", "The empty d shell of Ba is projected on for the shares, and not for the counts.", "The d shell of Ba is wide enough to take in part of the neighbours' states, so its weight in the filled states can be too high.", "These states are calculated without spin–orbit coupling, which would split Ba 5p.", "The remaining notes are on the crystal's structure and ground state.", "The gap in r²SCAN is typically 20 to 30% too narrow, by our tests."], "structure": {"cell": {"a": 5.612, "c": 21.065}, "sites": [["Ba", "3a", 0, 0, 0], ["Ba", "6c", 0, 0, 0.2088], ["P", "6c", 0, 0, 0.4075], ["O", "6c", 0, 0, 0.3345], ["O", "18h", 0.1501, 0.8499, 0.5674]], "relaxed_in": "r²SCAN", "starting_structure": "a measured one from the Crystallography Open Database"}, "values": {"filled_shells": {"Ba 5p": {"electrons_per_atom": 5.9, "centre_eV": -10.34, "lower_mark_eV": -10.9, "upper_mark_eV": -8.9}, "P 3p": {"electrons_per_atom": 1.0, "centre_eV": -4.51, "lower_mark_eV": -5.1, "upper_mark_eV": -3.1}, "O 2p": {"electrons_per_atom": 5.2, "centre_eV": -2.24, "lower_mark_eV": -5.4, "upper_mark_eV": -0.3}}, "shares_within_0.3_eV_of_the_valence_band_top_percent": {"O 2p": 96, "Ba 5d": 2, "the rest": 2}, "shares_within_0.3_eV_of_the_conduction_band_bottom_percent": {"Ba 5d": 82, "O 2p": 4, "P 3p": 3, "the rest": 11}, "shares_of_the_highest_filled_state_percent": {"O 2p": 98, "the rest": 2}, "shares_of_the_lowest_empty_state_percent": {"Ba 5d": 82, "P 3p": 4, "O 2p": 2, "the rest": 12}}, "ground_state": {"method": "r²SCAN", "program": "our DFT code", "energy_above_hull_meV_per_atom": 0, "magnetic_order": "none"}, "notes_on_the_results": {"notes": ["The highest energy at which Ba 5p holds most of the states is −9.91 eV, and the next band begins 2.60 eV above that."]}, "run_times": {"this_property": ["Our DFT code, r²SCAN single point with density of states, 2 runs (13 atoms, 6×6×6 k-mesh, 12×12×12 k-mesh for the density of states): 11 to 15 s each on 16 vCPUs (AMD EPYC).", "Of these, the runs added for the analysis of the shells used 4.0 vCPU-minutes.", "Of these, the runs added for the analysis of the band edges used 2.9 vCPU-minutes."]}}